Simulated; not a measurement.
{"formula": "LaRhGeN", "space_group": "P4/nmm", "property": "plasma frequency and Fermi velocity", "method": {"name": "r²SCAN", "program": "The DFT code and BoltzTraP2 26.3.1", "known_error": "In our tests on 28 metals, its plasma frequencies missed the measured ones by 13% in the median and were mostly too high, most of all in the magnets Fe and FeSn, at 1.7 and 2.6 times the measured."}, "notes": ["BoltzTraP2 interpolated the bands from 147 irreducible k-points. The sums over the Fermi surface are at 300 K, without spin–orbit coupling. The plasma frequency is Drude's, unscreened. All electrons are taken to have one mean free path λ, which isn't calculated. Correlations that make electrons heavier are left out."], "structure": {"origin_choice": 2, "cell": {"a": 4.028, "c": 8.535}, "sites": [["La", "2c", 0.25, 0.25, 0.3457], ["Rh", "2a", 0.75, 0.25, 0], ["Ge", "2c", 0.25, 0.25, 0.845], ["N", "2c", 0.25, 0.25, 0.622]], "relaxed_in": "r²SCAN", "starting_structure": "a calculated one from the Alexandria database"}, "values": {"plasma_frequency_eV": 3.59, "rms_fermi_velocity_1e5_m_per_s": 5.05, "resistivity_times_mean_free_path_1e-16_ohm_m2": 19.8, "lowest_plasma_frequency_eV": 3.55, "highest_plasma_frequency_eV": 3.65, "resistivity_times_mean_free_path_along_best_axis_1e-16_ohm_m2": 19.7, "resistivity_times_mean_free_path_along_worst_axis_1e-16_ohm_m2": 20.2}, "ground_state": {"method": "r²SCAN", "program": "dft", "energy_above_hull_meV_per_atom": 0, "magnetic_order": "none"}, "notes_on_the_results": {"notes": ["The plasma frequency is 3.55 eV in the ab plane and 3.65 along c, with a root mean square of 3.59. On their own k-mesh, these sums have 0.33 states per eV and atom at the Fermi level.", "The resistivity times λ is 19.7 × 10⁻¹⁶ Ω m² in the ab plane and 20.2 along c, with a harmonic mean of 19.8."]}, "run_times": {"this_property": ["r²SCAN single point with band energies, 2 runs (8 atoms, 294 k-points): 15 s (bands at 65 k-points) and 21 s (bands at 147 k-points) on 4 vCPUs (AMD EPYC).", "r²SCAN single point with band energies (8 atoms, 294 k-points, bands at 320 k-points): 14 s on 16 vCPUs (AMD EPYC).", "BoltzTraP2, band interpolation and Boltzmann transport, 2 runs (8 atoms, 4 bands): 3 s (65 irreducible k-points) and 3 s (147 irreducible k-points) on 4 vCPUs (Intel Xeon).", "Together these used 6.5 vCPU-minutes."]}}